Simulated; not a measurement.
{"formula": "CaSi2B2O8", "space_group": "Pnma", "property": "the electronic and static permittivities, Born charges and optical vibrations at Γ", "method": {"name": "the dielectric response, starting from the crystal as relaxed in r²SCAN", "program": "our DFT code", "run_in": "r²SCAN", "as_run": ["Our DFT code calculated the response to a field and the vibrations at Γ by perturbation theory in r²SCAN, for the relaxed crystal."], "by_quantity": ["birefringence: r²SCAN, of the electrons alone, at long wavelengths; in size", "refractive index: r²SCAN, of the electrons alone, at long wavelengths"], "in_general": "Perturbation theory gives the electronic permittivity and, except in most magnets, the Born charges. Where it can't take the ground state's functional, another stands in. Harmonic vibrations give the ions' part. Against measurements, r²SCAN's electronic permittivity was typically 5% off (HSE06's 2%), at worst 31% high or 66% low, and the top frequency 3%. Across 120 crystals, r²SCAN's static permittivity was typically 4% off below 20, and 21% above. Our DFT code gives the electrons' response and force constants. A repeat uses VASP. Our own scripts take slopes where runs give only forces or Berry phases, impose symmetry and sum rules, find the modes, and apply Gonze and Lee's formulas."}, "notes": ["Our DFT code calculated the response to a field and the vibrations at Γ by perturbation theory in r²SCAN, for the relaxed crystal."], "values": {"electronic_permittivity": 2.7, "static_permittivity": 7.0, "refractive_index": 1.644, "birefringence": 0.004, "lowest_optical_vibration_at_Γ_in_cm⁻¹": 101, "highest_vibration_at_Γ_without_the_longitudinal_shift_in_cm⁻¹": 1177, "highest_vibration_at_Γ_with_the_longitudinal_shift_in_cm⁻¹": 1214}, "structure": {"cell": {"a": 8.038, "b": 7.734, "c": 8.773}, "sites": [["Ca", "4c", 0.1146, 0.25, 0.0769], ["Si", "8d", 0.0531, 0.0556, 0.6925], ["B", "8d", 0.2418, 0.0794, 0.4195], ["O", "4c", 0.3168, 0.25, 0.4288], ["O", "4c", 0.4859, 0.25, 0.8366], ["O", "8d", 0.1009, 0.0786, 0.3142], ["O", "8d", 0.126, 0.0423, 0.865], ["O", "8d", 0.1935, 0.0035, 0.5681]], "relaxed_in": "r²SCAN", "starting_structure": "a measured one from the Crystallography Open Database"}, "notes_on_the_results": {"notes": ["Electronic permittivity ε∞, with the ions held: 2.69 along a, 2.70 along b and 2.71 along c, with a mean of 2.70. Well below the gap and above the vibrations, the mean gives a refractive index of 1.644, and the birefringence is 0.004.", "Born charges in e, as means over directions, with their range over an element's sites: Ca +2.49, Si +3.24, B +2.56, O −1.78 to −1.71.", "Static permittivity, with the ions free and the cell held: 6.92 along a, 7.32 along b and 6.87 along c, with a mean of 7.04. Of the 4.33 that the ions add to the mean, 0.68 comes from the vibration at 194 cm⁻¹ (kinetic energy 77% Ca and 14% O), 0.47 from that at 201 cm⁻¹ (72% Ca and 22% O) and 0.42 from that at 208 cm⁻¹ (77% Ca and 17% O). The lowest vibration that adds 0.1 or more is at 101 cm⁻¹ (72% O and 16% Si), and adds 0.19. The polar vibrations' mean frequency, weighted by what each adds and taken over inverse squares, is 232 cm⁻¹.", "Optical vibrations at Γ, without the longitudinal shift, run from 101 to 1177 cm⁻¹, and number 153. The lowest one's kinetic energy is 72% O and 16% Si, and the highest one's 51% O and 40% B. With the field that a long polar wave brings, the highest frequency in any direction is 1214 cm⁻¹, and that vibration's kinetic energy is 58% O, 21% Si and 20% B."]}, "run_times": {"this_calculation": ["Our DFT code, r²SCAN DFPT Γ-point phonons, permittivity and Born charges with their ground state (52 atoms, 3×3×3 k-mesh, further k-points of its own for the field's response): 2.2 min on 16 vCPUs (AMD EPYC)."]}}